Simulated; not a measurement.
{"formula": "ScFeRu2C", "space_group": "P4/mmm", "property": "plasma frequency and Fermi velocity", "method": {"name": "r²SCAN", "program": "The DFT code and BoltzTraP2 26.3.1", "known_error": "In our tests on 28 metals, its plasma frequencies missed the measured ones by 13% in the median and were mostly too high, most of all in the magnets Fe and FeSn, at 1.7 and 2.6 times the measured."}, "notes": ["BoltzTraP2 interpolated the bands from 165 irreducible k-points. The sums over the Fermi surface are at 300 K, without spin–orbit coupling. The plasma frequency is Drude's, unscreened. All electrons are taken to have one mean free path λ, which isn't calculated. Correlations that make electrons heavier are left out.", "These are the figures of the magnetic order that is given, and can change much with that order.", "The remaining notes are on the crystal's structure and ground state.", "r²SCAN puts the magnetic metals Cr, Fe and Co too low in energy beside many of their compounds, so one that has been made can seem unstable, most of all where that element is among its competing phases.", "r²SCAN can give a metal moments that are too large, or that the real one lacks, and can choose the wrong order."], "structure": {"cell": {"a": 4.113, "c": 3.82}, "sites": [["Sc", "1a", 0, 0, 0], ["Fe", "1c", 0.5, 0.5, 0], ["Ru", "2e", 0, 0.5, 0.5], ["C", "1d", 0.5, 0.5, 0.5]], "relaxed_in": "r²SCAN", "starting_structure": "a calculated one from the Alexandria database"}, "values": {"plasma_frequency_eV": 2.8, "rms_fermi_velocity_1e5_m_per_s": 3.1, "resistivity_times_mean_free_path_1e-16_ohm_m2": 22.2, "lowest_plasma_frequency_eV": 2.29, "highest_plasma_frequency_eV": 3.61, "resistivity_times_mean_free_path_along_best_axis_1e-16_ohm_m2": 13.9, "resistivity_times_mean_free_path_along_worst_axis_1e-16_ohm_m2": 31.8}, "ground_state": {"method": "r²SCAN", "program": "dft", "energy_above_hull_meV_per_atom": 38, "magnetic_order": "antiferromagnetic"}, "notes_on_the_results": {"notes": ["The plasma frequency is 2.29 eV in the ab plane and 3.61 along c, with a root mean square of 2.80. On their own k-mesh, these sums have 0.40 states per eV and atom at the Fermi level.", "The resistivity times λ is 31.8 × 10⁻¹⁶ Ω m² in the ab plane and 13.9 along c, with a harmonic mean of 22.2."]}, "run_times": {"this_property": ["r²SCAN single point with band energies, 3 runs (10 atoms, 648 k-points, spin-polarised): from 12 s (bands at 70 k-points) to 24 s (bands at 320 k-points) on 16 vCPUs (AMD EPYC), summing to 50 s.", "BoltzTraP2, band interpolation and Boltzmann transport, 2 runs (10 atoms, 14 bands): 5 s (165 irreducible k-points) and 8 s (70 irreducible k-points) on 4 vCPUs.", "Together these used 14 vCPU-minutes."]}}